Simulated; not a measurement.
{"formula": "Mn2GeTe2F2", "space_group": "P-4m2", "property": "dielectric response", "method": {"name": "r²SCAN finite displacements for the vibrations and the Born charges, by forces and Berry phases, and PBEsol+U (U = 3.9 eV on Mn) perturbation theory for the electronic permittivity, at 0 K, in its magnetic order", "program": "dft", "known_error": "In our tests on magnetic insulators, nearly all with a U, PBEsol's electronic permittivity on its own structures was typically 17% above the measured one (17 crystals, whose mean errors ran from 5 to 40%), and in CrN, where it stood in as it does here, both permittivities were about 35% above those of one measured film."}, "notes": ["The indices and the reflectance, at normal incidence, hold well below the gap and above the vibrations, and the polarisability is by Clausius and Mossotti's relation. A single permittivity is a mean over directions, and the single index and the reflectance follow from the mean electronic permittivity. The principal indices are listed lowest first, and the birefringence is their spread.", "Tensors have x along a and y in the plane of a and b, and a Born tensor is that of the atom at its site's listed position, with a row for each direction of the field. An element's sites are numbered in the structure's order.", "The listed frequencies are harmonic, at Γ and transverse, with each degenerate set given once, and a negative one is imaginary. Stability away from Γ wasn't calculated.", "The values leave out spin–orbit coupling.", "The remaining notes are on the crystal's structure and ground state.", "With spin–orbit coupling a gap in r²SCAN is usually too narrow, so it needn't be nearer the real one than the gap without.", "r²SCAN can choose the wrong magnetic order, or give one to a crystal that really has none."], "caution": "Some of these results are doubtful; see the notes after them.", "structure": {"cell": {"a": 3.82, "c": 9.707}, "sites": [["Mn", "2g", 0, 0.5, 0.3731], ["Ge", "1a", 0, 0, 0], ["Te", "2g", 0, 0.5, 0.7846], ["F", "1c", 0.5, 0.5, 0.5], ["F", "1d", 0, 0, 0.5]], "relaxed_in": "r²SCAN", "starting_structure": "a calculated one from the Open Quantum Materials Database"}, "values": {"static_permittivity": null, "electronic_permittivity": 16.1, "ionic_permittivity": null, "refractive_index": 4.01, "principal_refractive_indices": [3.19, 4.36, 4.36], "birefringence": 1.17, "reflectance_below_the_gap": 0.361, "electronic_polarisability_Å3_per_formula_unit": 28.2, "static_permittivity_tensor": null, "electronic_permittivity_tensor": [[19.0, 0, 0], [0, 19.0, 0], [0, 0, 10.2]], "born_charges_e": [{"site": "Mn", "mean": 3.42, "tensor": [[3.32, 0, 0], [0, 2.8, 0], [0, 0, 4.14]]}, {"site": "Ge", "mean": 1.4, "tensor": [[1.11, 0, 0], [0, 1.11, 0], [0, 0, 1.96]]}, {"site": "Te", "mean": -2.05, "tensor": [[-1.05, 0, 0], [0, -3.49, 0], [0, 0, -1.62]]}, {"site": "F1", "mean": -1.89, "tensor": [[-1.14, 0, 0], [0, -1.14, 0], [0, 0, -3.4]]}, {"site": "F2", "mean": -2.24, "tensor": [[-1.55, 0, 0], [0, -1.55, 0], [0, 0, -3.61]]}], "infrared_active_frequencies_cm-1": [-34, 45, 84, 100, 143, 154, 162, 195, 273, 290], "permittivity_that_each_adds": null, "other_optical_frequencies_cm-1": [118, 194], "highest_polar_longitudinal_frequency_cm-1": 353}, "ground_state": {"method": "r²SCAN", "program": "dft", "energy_above_hull_meV_per_atom": 260, "magnetic_order": "antiferromagnetic"}, "notes_on_the_results": {"notes": ["Those differ slightly, which adds to the error of any difference between the runs, and can by itself fail a check.", "Perturbation theory here doesn't take r²SCAN with spin, so the electronic permittivity is PBEsol+U's, on the same structure. HSE06 gave no electronic permittivity. The response to a field didn't converge with the k-points of our usual mesh, and no finer one was run. So PBEsol stood in for HSE06, with a U of 3.9 eV on Mn. In our tests PBEsol+U's value was 8 to 34% above HSE06's in seven magnets, and 81% in one with a narrow gap, so it doesn't compare well with another crystal's in HSE06.", "The static permittivity is too unsure to count as a result. A vibration at Γ is imaginary, at 34i cm⁻¹, so in r²SCAN the crystal would distort, unless zero-point motion or heat holds it. The ions' response holds only at a minimum. Moving the atoms along the vibration at 34i cm⁻¹ would lower the space group to Pm or C2, or further, depending on how its components are combined. From the electrons and the real vibrations alone, the static permittivity would be 41.4 in the plane of a and b and 53.9 along c, with a mean of 45.5. That leaves out a polar vibration that came out imaginary or at zero, so a real crystal's value may be far higher for a field along that vibration's dipole.", "The lowest optical vibration's kinetic energy is 85% Te, and the highest one's 99% F.", "With so narrow a gap the electronic permittivity can be far off.", "Whether it has a gap depends on its magnetic state, since it is a metal in at least one other that was tried.", "A comparison in PBEsol, with a U of 3.9 eV on Mn, on the crystal relaxed again, gave no result. In PBEsol+U the crystal has no gap, so it screens a steady field completely. That relaxation, and any run in PBEsol with phonons or Berry phases, count in this record's times, but not in its values.", "A separate calculation in HSE06, on the structure that is given, and free to go on to a finer k-mesh, gave a mean electronic permittivity of 10.28. HSE06 was usually the nearer to measurement in our tests on magnets, so this record's electronic permittivity and indices may be too high by more than its known error says. But with so narrow a gap HSE06's can be far off too.", "The remaining notes are on the crystal's structure and ground state.", "The ground state's band edges weren't searched for again with spin–orbit coupling, so its gap with that may be too wide.", "Without a U, the gap in r²SCAN of a compound with moments on an open d shell can be several times too narrow."]}, "run_times": {"this_property": ["r²SCAN finite-difference Γ-point phonons with their ground state (28 atoms, 64 k-points, spin-polarised): 19 min on 16 vCPUs (Intel Xeon).", "r²SCAN single point with Berry-phase polarisation, 17 runs (28 atoms, 100 k-points, spin-polarised): 24 s to 4.9 min each on 16 vCPUs, summing to 43 min.", "HSE06 single point (28 atoms, 3×3×3 k-mesh, spin-polarised): 2.5 min on 16 vCPUs (Intel Xeon).", "HSE06 DFPT permittivity and Born charges with their ground state (28 atoms, 3×3×3 k-mesh, spin-polarised): 66 min on 32 vCPUs (Intel Xeon).", "PBEsol+U single point, 4 runs (28 atoms, spin-polarised): from 29 s to 1.7 min (both of those: 64 k-points) on 4 vCPUs (Intel Xeon), summing to 3.2 min.", "PBEsol+U single point (28 atoms, 245 k-points, spin-polarised): 65 s on 16 vCPUs (Intel Xeon).", "PBEsol+U search for the lowest filling of the orbitals (28 atoms, 4 k-points, spin-polarised, light settings): 57 s on 4 vCPUs (Intel Xeon).", "PBEsol+U single point with band energies, 9 runs (28 atoms, spin-polarised): from 32 s (64 k-points, bands at 5 k-points) to 3.2 min (245 k-points, bands at 49 k-points) on 16 vCPUs, summing to 12 min.", "PBEsol+U DFPT permittivity and Born charges with their ground state (28 atoms, 64 k-points, 288-point k-mesh for the field's response in a reduced basis, spin-polarised): 28 min on 32 vCPUs (Intel Xeon).", "r²SCAN finite-difference Γ-point phonons with their ground state (28 atoms, 256 k-points, spin-polarised): 6.2 h on 16 vCPUs (Intel Xeon).", "PBEsol+U relaxation (28 atoms, 36 k-points, spin-polarised, 4 steps): 30 s on 16 vCPUs (Intel Xeon).", "Together these used 170 vCPU-hours."]}}